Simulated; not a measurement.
{"formula": "ScZrCo2", "space_group": "P4/mmm", "property": "relaxed structure and formation energy", "method": {"name": "r²SCAN", "program": "dft", "known_error": "On magnetic metals in our tests, it missed measured formation enthalpies by 0.08 eV per atom and volumes by 2% on average. Its competing phases and elements may have used any of our builds. Put on one zero, their energies agreed within 0.13 meV per atom in nine of ten, but about one magnetic run in fifty ended in another state."}, "notes": ["A learned potential took the relaxation's first steps, and DFT finished it. No distortion of lower symmetry was looked for, except any that an order of spins or orbitals brings, so the crystal may be unstable against one.", "The hull is built from a list of measured and predicted phases of these elements, in the same method. Most of those were relaxed by a learned potential and then loosely by DFT, which in a few left the potential's cell as it was.", "In our tests the cohesive energies of 22 transition metals missed by 0.4 eV per atom on average, and a compound carries its elements' errors in proportion.", "The states at the Fermi level are averaged over about 0.1 eV.", "The formation energy is relative to hcp Sc (ferromagnetic in r²SCAN, unlike the real metal; the moments lower that metal by about 40 meV per Sc atom), ω-Zr (lower in r²SCAN than its usual form) and ferromagnetic fcc Co (lower in r²SCAN than its usual form).", "r²SCAN puts the magnetic metals Cr, Fe and Co too low in energy beside many of their compounds, so one that has been made can seem unstable, most of all where that element is among its competing phases. In our tests, the formation energies of CoSb, Co₂P, Zr₂Co, HfCo₂, FeGe, FeSi and Cr₃Si lay about 0.1 to 0.2 eV per atom above measured ones, but those of Pt's alloys with Cr or Fe (CrPt₃, FePt, FePt₃ and Fe₃Pt) lay about as far below.", "r²SCAN can give a metal moments that are too large, or that the real one lacks, and can choose the wrong order."], "structure": {"cell": {"a": 4.492, "c": 3.171}, "sites": [["Sc", "1a", 0, 0, 0], ["Zr", "1c", 0.5, 0.5, 0], ["Co", "2e", 0, 0.5, 0.5]], "relaxed_in": "r²SCAN", "before_relaxation": {"source": "a calculated one from the Alexandria database", "space_group": "P4/mmm", "cell": {"a": 4.498, "c": 3.134}, "sites": [["Sc", "1a", 0, 0, 0], ["Zr", "1c", 0.5, 0.5, 0], ["Co", "2e", 0, 0.5, 0.5]]}}, "values": {"formation_energy_eV_per_atom": -0.339, "energy_above_hull_meV_per_atom": 5, "cohesive_energy_eV_per_atom": 5.13, "band_gap_eV": 0.0, "states_at_fermi_level_per_eV_per_atom": 0.41, "unenhanced_sommerfeld_coefficient_mJ_per_K2_per_mol_of_atoms": 0.96, "density_g_per_cm3": 6.59, "volume_Å3_per_atom": 16.0, "magnetic_order": "ferromagnetic", "kind_of_order_is_decided_in_this_method": true, "net_moment_μB_per_formula_unit": 1.19, "dimensions_of_bonding": 3, "is_polar": false, "nearest_neighbours_Å": {"Sc–Co": 2.75, "Zr–Co": 2.75}, "neighbours": {"Sc": "8 Co at 2.75 Å, 2 Sc at 3.17 Å and 4 Zr at 3.18 Å", "Zr": "8 Co at 2.75 Å, 2 Zr at 3.17 Å and 4 Sc at 3.18 Å", "Co": "4 Sc at 2.75 Å, 4 Zr at 2.75 Å and 6 Co (2 at 3.17 and 4 at 3.18 Å)"}, "lowest_mixture_of_other_formulas": [{"formula": "ScZr2Co3", "space_group": "P-3m1", "share_of_atoms": 0.5, "formation_energy_eV_per_atom": -0.339, "structure_is_from": "Alexandria"}, {"formula": "Sc2ZrCo3", "space_group": "P-3m1", "share_of_atoms": 0.5, "formation_energy_eV_per_atom": -0.333, "structure_is_from": "Alexandria"}], "energy_above_that_mixture_meV_per_atom": -3}, "notes_on_the_results": {"notes": ["The crystal lies 5 meV per atom above another structure of this formula, one from the Materials Project in space group Fm-3m. That structure has a formation energy of −0.344 eV per atom and 16.0 Å³ per atom, and is listed with 4 atoms in its primitive cell. On its own mesh of k-points, that structure's gap is zero in r²SCAN."]}, "run_times": {"relaxation_and_ground_state": ["The learned potential PET-OMat, first guess at the structure, which DFT may not use (4 atoms): 10 s on 4 vCPUs (AMD EPYC).", "r²SCAN single point, 14 runs: from 7 s (4 atoms, 175 k-points, spin-polarised) to 36 s (8 atoms, 720 k-points, spin-polarised) on 4 vCPUs, summing to 4.0 min.", "r²SCAN single point (16 atoms, 128 k-points, spin-polarised, light settings): 14 s on 16 vCPUs (AMD EPYC).", "r²SCAN relaxation (4 atoms, 588 k-points, spin-polarised, 5 steps): 13 s on 4 vCPUs (AMD EPYC).", "r²SCAN relaxation, 3 runs (spin-polarised): from 11 s (8 atoms, 294 k-points, 5 steps) to 16 s (4 atoms, 3,328 k-points, 5 steps) on 16 vCPUs, summing to 40 s.", "r²SCAN single point (4 atoms, 504 k-points, spin-polarised, light settings): 14 s on 4 vCPUs (AMD EPYC).", "r²SCAN single point with band energies (4 atoms, 3,328 k-points, bands at 312 k-points, spin-polarised): 14 s on 16 vCPUs (AMD EPYC).", "Together these used 37 vCPU-minutes."]}}